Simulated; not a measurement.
{"property": "core-level binding energies and their shifts (XPS)", "surface": "bare Ge(100), with buckled dimers (p(2×2))", "species": "MeOH (methanol), adsorbed whole. Its O is bonded to 1 Ge of the surface.", "structure_from": "r²SCAN+rVV10 in our DFT code relaxed it, after a search with a learned potential. It's the lowest structure found in which the adsorbate stays whole, and its reactions, which may lead lower, weren't searched for. In that functional it lies at -0.89 eV from the clean slab and the free adsorbate.", "series": ["Core levels after adsorption of water and the alcohols, ROH, on bare Ge(100), with buckled dimers (p(2×2)), changing the group R", "Core levels after adsorption of MeOH on the bare (100) faces of group IV, changing the crystal", "Core levels after adsorption of MeOH on Ge(100), changing how the surface is ended"], "slab": "The slab was cut from the bulk crystal, with 7 atomic layers and an H-capped back. The lowest 2 layers and their H are held. Here its cell has 56 Ge, 20 H, C and O in all, on 1.28 nm², which makes 0.78 of the added species per nm². The p(2×2) buckling stands in for the real face's closely related c(4×2).", "definition": "A binding energy is the energy that takes one electron out of that atom's core shell, with the other electrons relaxed and the nuclei held, as in the main line of an X-ray photoelectron spectrum (XPS). It counts from the clean face's vacuum level, with the substrate's own lines held where they are on the clean face, as spectra are aligned in practice. A measured spectrum counts from the sample's Fermi level, and so lies several eV lower, so it's the distances between the lines here, the substrate's included, that compare with one. A shift is this line less the other, so that a positive one is a higher binding energy. Its initial-state part is the change in the depth of the shell's Kohn–Sham level without a hole, and its final-state part is the rest, which is negative where the hole is better screened. Satellites, multiplets and vibrations are left out.", "method": "Plane-wave PAW DFT in VASP 6.6.1, in r²SCAN, HSE06 and PBEsol, all on that one structure, with a cutoff of 450 eV, real-space projectors, Gaussian smearing of 0.05 eV, a shifted 2×2 mesh, and the Coulomb kernel cut off across the vacuum. The PAW files are Ge_d, H, C and O. Each energy is the difference of two self-consistent total energies, with and without the hole (ΔSCF). The hole is spherical and has no spin, and the rest of the core is frozen. The runs have no spin. The electron leaves the slab. Our own classical correction turns the thin slab, with a hole in every cell, into a thick solid with one hole. It treats the hole as a charge in a layered dielectric (after Komsa and Pasquarello, Phys. Rev. Lett. 110, 095505, 2013), whose permittivity is the slab's own answer to a field in r²SCAN. With a hole the bands' fillings are held, with few or no empty bands, so VASP's warnings of too few bands and of their order are expected. The energy is minimised until a step gains under 3 meV, or for at most 16 steps (twice, if those still gain over 30), in PBEsol from the ground state's orbitals, and then in each other functional from the last one's. That aims at the state which grows out of the ground state, though where the hole pulls an empty level down, electrons can drift into it. Ge's 3d shell is in the valence, so a hole in its 3p shell stands in for one in 3d. HSE06 took one point of that mesh, plus r²SCAN's change from there to the whole mesh. Charges are Bader's, from critic2, and count the hole's own. They're only a rough guide to a shift, since a hole makes its atom's basin swell, and the border between two atoms of one element moves easily. So a species' gain of Bader electrons overstates what the hole draws from the slab, most of all where its atom is bonded to the surface. A bond here is a distance within about 0.4 Å of the sum of two covalent radii.", "scale": "The calculation gives only differences, so each functional is made to match one measured line of each element, which no shift depends on: O 1s at 539.9 eV in H2O gas (as given by Ozaki et al., 2016); C 1s at 290.84 eV in CH4 gas (as given by Wang and Chong, 2025); Ge 3d5/2 at 36.85 eV in GeH4 gas (our estimate from the unresolved doublet's 36.9 eV in Perry and Jolly, 1973, on a later calibration).", "known_errors": "Our lab check was on bare and ended faces of Si, Ge, diamond and SiC, small organic molecules on Si and Ge, and bare III–V faces. r²SCAN missed 31 measured shifts between two lines of one element in one sample by 0.12 eV on average, or 25% of their mean size (HSE06 by 0.12 eV and PBEsol by 0.14 eV), and by 0.6 at most, and had the right sign in 24 of the 25 of 0.2 eV or more. It missed 6 distances between lines of unlike elements by 0.17 eV on average, or 0.06% (HSE06 by 0.16 eV and PBEsol by 0.24 eV), and by 0.3 at most. In a change of those from one species or surface to another it missed by 0.23 eV, or 25% of the changes' mean size. That met our own marks. On the molecules by which we chose the PAW files, r²SCAN's shifts differed on average from those of all-electron PySCF, whose whole core relaxes, by 0.03 eV for O (2%; 8 molecules; 0.05 eV in the final-state part alone), 0.05 eV for C (1%; 10 molecules; 0.03 eV in the final-state part alone) and 0.04 eV for Ge (1%; 5 molecules; 0.10 eV in the final-state part alone). In tests on a few insulators and semiconductors, a line moved by 0.03 eV on average and 0.16 at most with the holes twice as far apart, at the same coverage (21 holes, in PBEsol); by 0.03 eV on average and 0.10 at most with a thicker slab (9 holes, in PBEsol); by 0.01 eV on average and 0.08 at most with a finer k-mesh (15 holes, in PBEsol); by 0.03 eV on average and 0.13 at most with a cutoff of 600 eV and exact projectors (9 holes, in r²SCAN). No shift of a surface species from a free molecule was checked against measurements, and such a one also has the error of the face's vacuum level. The lines are for this coverage, and include the field of the species in the other cells. In three PBEsol tests outside metals, a quarter of the coverage moved a line by 0.14 to 0.37 eV, or 14 to 27% of the species' change to the vacuum level. A line also depends on its structure: bonds 0.02 Å shorter moved one molecule's Hf 4f by 0.22 eV.", "substrate": {"about": "Its own lines are of a hole on one atom near the clean slab's middle, which is only 4 Å under its outermost atoms, moved by their initial-state shifts to the mean of that element's atoms there.", "binding_energy_eV": {"Ge 3d5/2": {"r²SCAN": 33.8, "HSE06": 33.82, "PBEsol": 33.82}}, "standard_deviation_of_those_atoms'_levels_in_r²SCAN_eV": {"Ge": 0.07}, "electronic_permittivity_in_the_slab's_middle_in_r²SCAN": 17.1, "change_of_the_vacuum_level_from_the_clean_face's_in_r²SCAN_eV": -0.51}, "lines": [{"line": "O 1s", "atom": "O1", "which_is": "O in MeOH, bonded to H and C, and to Ge of the surface", "atoms_like_it_with_itself": 1, "bond_lengths_ang": {"H": [0.97], "C": [1.45], "surface Ge": [2.13]}, "height_over_the_clean_face's_outermost_heavy_atom_ang": 1.3, "doubt": "Its energy was slow to settle, probably as electrons drifted into a level that the hole pulls down. So every functional's value may include some or all of that transfer, and a measured line may be split, or lie higher. ", "binding_energy_eV": {"r²SCAN": 538.96, "HSE06": 538.94, "PBEsol": 538.88}, "shifts": [{"from": "free MeOH's O bonded to H and C", "eV": {"r²SCAN": -0.14, "HSE06": -0.16, "PBEsol": -0.3}, "initial-state_part_in_r²SCAN_eV": 2.93, "final-state_part_in_r²SCAN_eV": -3.07}], "in_r²SCAN": {"bader_charge_without_and_with_the_hole_e": [-1.19, -0.78], "species'_gain_of_bader_electrons_with_the_hole": 0.28, "correction_for_the_hole's_images_already_included_eV": 2.37}}, {"line": "C 1s", "atom": "C2", "which_is": "C in MeOH, bonded to 3 H and O", "atoms_like_it_with_itself": 1, "bond_lengths_ang": {"H": [1.09, 1.09, 1.09], "O": [1.45]}, "height_over_the_clean_face's_outermost_heavy_atom_ang": 1.3, "doubt": "Its energy was slow to settle, probably as electrons drifted into a level that the hole pulls down. So every functional's value may include some or all of that transfer, and a measured line may be split, or lie higher. ", "binding_energy_eV": {"r²SCAN": 291.74, "HSE06": 291.76, "PBEsol": 291.56}, "shifts": [{"from": "free MeOH's C bonded to 3 H and O", "eV": {"r²SCAN": -0.76, "HSE06": -0.76, "PBEsol": -0.92}, "initial-state_part_in_r²SCAN_eV": 1.57, "final-state_part_in_r²SCAN_eV": -2.33}], "in_r²SCAN": {"bader_charge_without_and_with_the_hole_e": [0.4, -0.64], "species'_gain_of_bader_electrons_with_the_hole": 0.23, "correction_for_the_hole's_images_already_included_eV": 2.43}}, {"line": "Ge 3d5/2", "atom": "Ge3", "which_is": "surface Ge bonded to 3 Ge, and to O of the species", "atoms_like_it_with_itself": 1, "bond_lengths_ang": {"Ge": [2.47, 2.47, 2.55], "species O": [2.13]}, "height_over_the_clean_face's_outermost_heavy_atom_ang": -0.7, "binding_energy_eV": {"r²SCAN": 34.31, "HSE06": 34.39, "PBEsol": 34.27}, "shifts": [{"from": "the substrate's own line", "eV": {"r²SCAN": 0.51, "HSE06": 0.57, "PBEsol": 0.45}, "initial-state_part_in_r²SCAN_eV": 0.38, "final-state_part_in_r²SCAN_eV": 0.13}], "in_r²SCAN": {"bader_charge_without_and_with_the_hole_e": [0.25, 0.05], "correction_for_the_hole's_images_already_included_eV": 2.15}}], "agreement_of_the_functionals": {"shifts_whose_sign_they_agree_on": 3, "shifts_whose_sign_they_disagree_on": 0, "their_mean_span": "0.14 eV, or 31% of the shifts' mean size"}, "clean_face's_top_atoms'_binding_energies_in_r²SCAN_eV": ["Ge bonded to 3 Ge, 0.0 Å deep: 33.29", "Ge bonded to 4 Ge, 1.6 Å deep: 33.65", "Ge bonded to 3 Ge, 0.8 Å deep: 33.86"], "structure": {"about": "In Å, with z along the outward normal. The atoms with lines are numbered, and the rest of the species and the slab's nearest atoms follow.", "cell_ang": [[11.313, 0.0, 0.0], [0.0, 11.313, 0.0], [0.0, 0.0, 23.0]], "atoms": ["O1 0.00 0.00 0.00", "C2 1.02 -1.04 0.04", "Ge3 -0.47 0.72 -1.95", "H 1.18 -1.33 1.08", "H 0.72 -1.89 -0.57", "H 1.92 -0.59 -0.37", "H -0.83 -0.36 0.34", "Ge -1.38 -1.35 -2.94", "Ge 1.63 1.63 -2.87", "Ge -2.21 2.45 -1.25", "Ge 3.50 -3.25 -1.28", "Ge -3.04 -2.30 -1.29", "Ge 0.21 2.88 -4.46", "Ge -2.64 0.05 -4.50", "Ge 1.76 -4.17 -2.87"]}, "run_times": ["the ground state of a slab in VASP, in PBEsol and then r²SCAN, with its answer to a field (78 atoms): 1,468 s on 16 vCPUs (AMD EPYC).", "the ground state of a slab in VASP, in PBEsol and then r²SCAN and then HSE06 (78 atoms): 3,357 s on 16 vCPUs (Intel Xeon).", "a core hole of a slab in VASP, in PBEsol and then r²SCAN, 3 runs (78 atoms): 482 to 709 s each on 16 vCPUs (AMD EPYC, Intel Xeon).", "a core hole of a slab in VASP, in PBEsol and then r²SCAN and then HSE06, 3 runs (78 atoms): 1,143 to 3,613 s each on 16 vCPUs (AMD EPYC)."]}